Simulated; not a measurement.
{"formula": "C20H14F2N2", "space_group": "P2_1/c", "property": "spin–orbit splittings at the band edges", "method": {"name": "r²SCAN with spin–orbit coupling", "program": "dft", "known_error": "In our tests on 11 semiconductors with no atom heavier than tellurium, r²SCAN's split-off energies were typically 5% under the measured ones (in Carrier and Wei, arXiv:cond-mat/0403409), while its gaps are usually too narrow, and its spin splittings have had only one test against measurement (Sakano et al., arXiv:1205.3005)."}, "notes": ["The bands, and so the gap, were made self-consistent with spin–orbit coupling, with no atom moved.", "The crystal has an inversion, which with time reversal keeps every level twofold, so no band's spins are split.", "Coordinates of k are in the reciprocal axes of the conventional cell."], "caution": "The crystal's structure or ground state is in some doubt; see the notes after the results.", "structure": {"cell": {"a": 6.77, "b": 11.193, "c": 10.049, "beta": 104.78}, "sites": [["C", "4e", 0.0545, 0.1065, 0.4496], ["C", "4e", 0.0672, 0.5252, 0.142], ["C", "4e", 0.1221, 0.0821, 0.5885], ["C", "4e", 0.1949, 0.0189, 0.874], ["C", "4e", 0.23, 0.6291, 0.5654], ["C", "4e", 0.257, 0.5138, 0.5184], ["C", "4e", 0.2823, 0.6558, 0.7047], ["C", "4e", 0.3412, 0.0715, 0.1181], ["C", "4e", 0.3643, 0.5672, 0.8006], ["C", "4e", 0.3951, 0.0476, 0.2575], ["H", "4e", 0.0982, 0.1887, 0.4077], ["H", "4e", 0.2082, 0.1136, 0.851], ["H", "4e", 0.22, 0.1462, 0.6547], ["H", "4e", 0.1635, 0.6962, 0.4893], ["H", "4e", 0.2562, 0.7447, 0.7397], ["H", "4e", 0.4035, 0.5876, 0.9096], ["H", "4e", 0.4601, 0.1182, 0.3291], ["N", "4e", 0.1247, 0.5588, 0.2801], ["F", "4e", 0.3739, 0.1829, 0.0764]], "relaxed_in": "r²SCAN+rVV10", "starting_structure": "a measured one from the Crystallography Open Database"}, "values": {"r²SCAN_gap_without_the_coupling_eV": 1.88, "r²SCAN_gap_with_the_coupling_eV": 1.88, "valence_top_at": "Γ", "conduction_bottom_at": "zone-boundary point k = (0.5, 0, 0)", "valence_spin_splitting_meV": 0, "valence_spin_splitting_coefficient_α_eV_Å": 0, "conduction_spin_splitting_meV": 0, "conduction_spin_splitting_coefficient_α_eV_Å": 0}, "ground_state": {"method": "r²SCAN+rVV10", "program": "dft", "energy_above_hull_meV_per_atom": 282, "magnetic_order": "none"}, "notes_on_the_results": {"notes": ["Without the coupling, neither edge is a threefold level that lies clear of the other bands, so no split-off energy is given.", "The remaining notes are on the crystal's structure and ground state.", "Its volume ends 6% smaller than in the measured structure from which it began. The calculation leaves out thermal and zero-point expansion.", "In our tests on crystals of molecules, so narrow a gap in r²SCAN+rVV10 was typically 25 to 40% narrower than HSE06's, which may itself be too narrow."]}, "run_times": {"this_property": ["r²SCAN single point, 2 runs (76 atoms): 10 s (12 k-points) and 31 s (60 k-points) on 16 vCPUs (Intel Xeon).", "r²SCAN single point with band energies, 2 runs (76 atoms, 12 k-points): 23 s (bands at 20 k-points) and 34 s (bands at 51 k-points) on 16 vCPUs (Intel Xeon).", "r²SCAN+SOC single point with band energies (76 atoms, 12 k-points, with a search for the band edges over many further k-points): 23 s on 16 vCPUs (AMD EPYC).", "Together these used 32 vCPU-minutes."]}}